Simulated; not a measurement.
{"formula": "Sc2Cr4Al3C3", "space_group": "C2/c", "property": "surface energy and work function", "of": {"face": "(2 0 -1)", "terminations": ["Cr, with C at 0.16 Å and Cr at 0.33 Å beneath it as cut", "Cr, with C at 0.15 Å and Sc at 0.24 Å beneath it as cut"]}, "method": {"name": "r²SCAN on a slab", "program": "dft", "known_error": "In our r²SCAN tests on four faces of Fe and Ni, work functions were 0.25 to 1.0 eV too low, and Fe's mean surface energy matched measurement; other magnets' are untested."}, "notes": ["The slab was started in the crystal's magnetic order, and no other was tried at the face.", "The surface stress is rough: in our test on one face of a metal, it went from 0.8 to 1.9 N/m with the mesh and the thickness.", "The moments are sizes, for each element's outermost atoms, however deep those lie. Each is within a sphere whose radius is about 0.4 of its atom's shortest bond, so a change in that bond at the face changes the value by that alone.", "The slab's two sides differ, so its energy and stress are their means, and any pair of numbers is in the order of the terminations.", "The slab is bare and stoichiometric. A learned potential (PET-OMat) chose its cut and starting positions, from which r²SCAN relaxed it, with its middle held. A reconstruction may have been missed, and no other thickness was tried.", "The remaining notes are on the crystal's structure and ground state.", "r²SCAN can give a metal moments that are too large, or that the real one lacks, and can choose the wrong order."], "structure": {"cell": {"a": 9.067, "b": 5.243, "c": 13.227, "beta": 103.43}, "sites": [["Sc", "8f", 0.0422, 0.0799, 0.889], ["Cr", "8f", 0.1083, 0.4057, 0.0749], ["Cr", "8f", 0.2306, 0.4213, 0.4251], ["Al", "4e", 0, 0.4258, 0.25], ["Al", "8f", 0.2456, 0.1605, 0.2508], ["C", "4c", 0.25, 0.25, 0], ["C", "8f", 0.087, 0.2614, 0.4998]], "relaxed_in": "r²SCAN", "starting_structure": "a calculated one from the Open Quantum Materials Database", "slab": {"atoms": 72, "thickness_A": 13.5, "surface_cell": {"a": 5.24, "b": 13.21, "gamma": 101.4}}}, "values": {"mean_surface_energy_J_per_m2": 2.31, "work_function_eV": [3.86, 3.93], "mean_tensile_surface_stress_averaged_over_directions_N_per_m": 0.5, "outer_atoms_move_out_from_slab_middle_A": [{"Cr": -0.09}, {"Cr": -0.12}], "moment_within_spheres_of_topmost_atoms_μB": [{"Cr": 2.55}, {"Cr": 2.49}], "their_moment_within_spheres_in_the_crystal_μB": [{"Cr": 1.38}, {"Cr": 1.37}]}, "ground_state": {"method": "r²SCAN", "program": "dft", "energy_above_hull_meV_per_atom": 0, "magnetic_order": "antiferromagnetic"}, "notes_on_the_results": {"notes": ["The cut breaks 17.7 Sc–Cr (2.94 to 3.11 Å), 11.8 Sc–Al (3.09 to 3.26 Å), 10.3 Cr–Cr (2.64 to 3.07 Å), 7.4 Cr–Al (2.70 to 2.74 Å), 7.4 Cr–C (1.97 to 1.99 Å), 5.9 Al–Al (2.62 Å), 4.4 Sc–C (2.28 to 2.29 Å) and 1.5 Sc–Sc (3.31 Å) bonds per nm², for the two new faces together.", "Another cut of this face gives 2.36 J/m², as the mean of its two sides."]}, "run_times": {"this_property": ["The learned potential PET-OMat, first guess at the structure, which DFT may not use (24 atoms): 13 s on 4 vCPUs (AMD EPYC).", "The learned potential PET-OMat, screening and relaxations of candidate slabs, 3 runs (at most 96 atoms): from 53 s (1 face) to 3.5 min (15 faces) on 16 vCPUs, summing to 5.4 min.", "r²SCAN relaxation in a fixed cell, 5 runs (spin-polarised, cell with vacuum): from 2.0 min (24 atoms, 49 k-points, 5 steps) to 15 min (72 atoms, 21 k-points, 10 steps) on 16 vCPUs (Intel Xeon), summing to 47 min.", "r²SCAN single point, 8 runs (spin-polarised): from 3.8 min (24 atoms, 121 k-points, cell with vacuum) to 14 min (72 atoms, 55 k-points, cell with vacuum) on 16 vCPUs (Intel Xeon), summing to 70 min.", "Together these used 33 vCPU-hours.", "These runs were for 5 cuts of its faces together."]}}